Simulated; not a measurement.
{"property": "adsorption energy", "adsorbate": "AlCl3", "adsorbate_name": "aluminium trichloride", "adsorbate_formula": "AlCl3", "surface": "bare Pt(111)", "series": ["Adsorption of the methylaluminium chlorides on bare Pt(111), changing the number of Cl", "Adsorption of compounds of Al on bare Pt(111), changing the ligands", "Adsorption of AlCl3 on the close-packed faces of bare metals, changing the metal"], "definition": "The energy of the slab with one adsorbate, less those of the relaxed clean slab and the free adsorbate, so that a negative one means binding. It has no zero-point, thermal or spin–orbit term.", "method": "Plane-wave PAW DFT, with a dipole correction and Gaussian smearing of 0.2 eV, extrapolated to none. r²SCAN+rVV10 relaxed the slabs at a cutoff of 570 eV with a Γ-centred 3×3 mesh. rev-vdW-DF2 and vdW-DF2 each relaxed the lowest structure and its references again, with no search of its own (so a looser form may be lower in it) and with the slab scaled to its own lattice, at 510 eV (570 for vdW-DF2). The free adsorbate is in a box, at Γ with 0.01 eV of smearing. The DFT code's cutoffs are the middle of a smooth edge, and its single points have its search for lower electronic states. The slab's runs have no spin.", "slab": "The slab was cut from the bulk crystal, with 4 atomic layers. The lowest 2 are held at the bulk's places. Its cell has 64 Pt, and one adsorbate on one side, which is 0.94 per nm².", "search": "The learned potential PET-MAD with D3 and another learned potential proposed poses from 208 starts and 48 further moves. DFT took a few steps in 10 trials, and went on to relax 4. The search was for the whole molecule, and didn't look for its reactions, whose products may lie much lower. Starts were put in contact, so a barrier may lie between the gas and a structure here.", "known_errors": "Against 16 measured energies of NH₃ and small organic molecules on Cu, Ag, Au and Pt, r²SCAN+rVV10 failed our check. It missed them by 0.22 eV on average (31% of their mean), always binding too strongly, and changes between like cases by 0.22 eV (42%). The other methods' errors in the energies were 11% in rev-vdW-DF2, 34% in vdW-DF2 and 55% in RPBE (4 cases). None of those adsorbates had Al or Cl. Against the RPA on its own structures, on Cu, Ru, Mo and TiN, r²SCAN+rVV10 bound molecules more strongly by 0.42 eV on average (44%, in 38 cases), and atoms and radicals by 0.45 eV (12%, in 17). rev-vdW-DF2 did so by 21% and 13%. In 70 random cases, two searches that were at least as thorough as this one differed by over 0.05 eV in five (by up to 1.2 eV, or about 50%), and in a sixth only one of them found a minimum with the molecule whole. So a lower structure is missed in a few per cent or more. In 25 cases, 1.3 to 2 times the area moved the energy by 0.02 eV on average (1%), and 0.19 at most. On ten metallic faces two more held layers moved CO's and O's energies by 0.06 eV on average (2%), and by 0.13 at most.", "notes": ["The energies here count from the unsheared slab, with the crystal's own stacking.", "The energies count from a single molecule, but its vapour can be largely dimers or larger clusters, from which it would bind less strongly."], "adsorption_energy_eV": {"r²SCAN+rVV10": -2.12, "rev-vdW-DF2": -1.79, "vdW-DF2": -1.18}, "agreement": "The 3 functionals agree on the sign. They span 0.94 eV, or 44% of r²SCAN+rVV10's value.", "the_same_from_half_of_Al2Cl6_eV": {"r²SCAN+rVV10": -1.4, "rev-vdW-DF2": -1.16, "vdW-DF2": -0.69}, "log10_of_the_desorption_rate_per_s": {"about": "Only an estimate, which takes the binding energy for the barrier. Its prefactor of 1e16 per second is assumed, and could be off by two or three powers of ten. Each 0.1 eV of error in the energy is about another, and r²SCAN+rVV10 mostly binds too strongly, so the true rate is probably higher, and may lie outside the range. A reaction may come first.", "150 °C": {"r²SCAN+rVV10": -9, "range_over_the_functionals": [-9, 2]}, "300 °C": {"r²SCAN+rVV10": -3, "range_over_the_functionals": [-3, 6]}}, "in_r²SCAN+rVV10": {"geometry": {"about": "A bond here is a distance within 0.4 Å of the sum of two covalent radii, or 0.3 Å with H.", "binding": "Its Al is bonded to 1 Pt of the surface; 2 of its Cl are each bonded to 1 Pt of the surface.", "bonds_to_the_surface": {"adsorbate Al (which had bonds to 3 Cl) to surface Pt": {"ang": [2.4], "bond_index_ICOBI": [0.55]}, "adsorbate Cl (which had bonds to 1 Al) to surface Pt": {"ang": [2.47, 2.47], "bond_index_ICOBI": [0.26, 0.26]}}, "height_of_its_lowest_Al_over_the_outermost_Pt_ang": 2.29, "its_most_changed_bonds_free_and_adsorbed_ang": {"Al–Cl": [[2.066, 2.226], [2.066, 2.226], [2.066, 2.095]]}, "angles_free_and_adsorbed_deg": {"at its bonded Al": [[120.0, 120.0, 120.0], [99.2, 111.3, 111.4]]}, "largest_move_in_the_slab_but_for_H_ang": {"Pt": 0.12}, "shortest_distance_to_its_periodic_images_ang": 7.71}, "parts_of_the_energy_eV": {"straining_the_slab": 0.13, "straining_the_adsorbate": 1.33, "joining_the_two_in_those_shapes": -3.58}, "rVV10's_term_within_the_whole_eV": -0.54, "bader_charges_e": {"net_on_the_adsorbate's_atoms": 0.34, "at_its_closest_bonds_before_and_after": {"adsorbate Al (which had bonds to 3 Cl)": [2.44, 2.41], "adsorbate Cl (which had bonds to 1 Al)": [-0.81, -0.63], "surface Pt": [-0.05, -0.61]}}, "dipole_of_the_free_adsorbate_debye": 0.0, "work_function_clean_and_covered_eV": [5.82, 6.07], "d_band_centre_of_the_clean_site_from_the_fermi_level_eV": {"Pt": -2.36}, "vibrations": {"about": "Harmonic and unscaled. The slab is fixed but for atoms bonded to the adsorbate (unless 6.5 or more times as heavy as their partner), so some modes are partly the slab's. The zero-point change is with all of it fixed. The adsorbed list has only modes with over 12% of their kinetic energy on the adsorbate. Modes against the surface are rough, and those under 100 cm⁻¹ aren't listed.", "free_per_cm": [626, 624, 385, 200, 146, 145], "adsorbed_per_cm": [539, 388, 376, 252, 195, 179, 137, 122], "change_of_zero_point_energy_on_adsorption_eV": 0.02}, "structure": {"about": "In Å, from the slab's nearest atom, with z along the outward normal.", "cell_ang": [[11.102, 0.0, 0.0], [-5.551, 9.615, 0.0], [0.0, 0.0, 28.0]], "adsorbate": ["Al 0.76 -0.44 2.23", "Cl 1.14 -2.62 2.47", "Cl 2.84 0.32 2.46", "Cl -0.49 0.28 3.75"], "nearest_atoms_of_the_slab": ["Pt 0.00 0.00 0.00", "Pt 1.39 -2.47 0.02", "Pt 2.84 0.03 0.02", "Pt 4.20 2.42 -0.09", "Pt 0.00 -4.85 -0.09", "Pt 1.39 2.43 -0.08", "Pt -1.40 -2.42 -0.08", "Pt 5.60 -0.01 -0.08", "Pt 2.81 -4.84 -0.08", "Pt 4.22 -2.44 -0.08"]}}, "as_the_other_functionals_relaxed_it": {"rev-vdW-DF2": {"lattice_longer_by_percent": 0.7, "bond_from_its_Al_to_Pt_ang": 2.41}, "vdW-DF2": {"lattice_longer_by_percent": 4.9, "bond_from_its_Al_to_Pt_ang": 2.46}}, "orbital_levels_from_the_vacuum_eV": {"about": "An empty level within 1.2 eV of the vacuum is left out.", "r²SCAN+rVV10": {"free_adsorbate": {"highest_filled": -8.32, "lowest_empty": -1.8}}}, "runs_below": "They are those on the slab with its adsorbate, and any that ran out of memory. The references' had like inputs, and are left out with their warnings. The first steps were stopped after six on purpose, which the DFT code can call a failure.", "run_times": ["relaxations with a learned potential, and not DFT (68 atoms): 13 s on one shared H100.", "search for poses with the learned potential PET-MAD-S 1.6.0 and D3 (68 atoms): 669 s on 16 vCPUs (AMD EPYC).", "r²SCAN+rVV10 first steps from several poses in the DFT code, 3 runs (68 atoms): 939 to 1,786 s each on 8 vCPUs (AMD EPYC, Intel Xeon).", "r²SCAN+rVV10 relaxation, 2 runs (68 atoms): 401 to 416 s each on 8 vCPUs (AMD EPYC).", "r²SCAN+rVV10 forces at displaced structures, for vibrations, in the DFT code (68 atoms): 6,680 s on 8 vCPUs (AMD EPYC).", "r²SCAN+rVV10 single point, 2 runs (68 atoms): 440 to 1,144 s each on 8 vCPUs (AMD EPYC).", "rev-vdW-DF2 relaxation (68 atoms): 279 s on 8 vCPUs (AMD EPYC).", "rev-vdW-DF2 single point (68 atoms): 130 s on 8 vCPUs (Intel Xeon).", "vdW-DF2 relaxation (68 atoms): 496 s on 8 vCPUs (AMD EPYC).", "vdW-DF2 single point (68 atoms): 81 s on 16 vCPUs (AMD EPYC)."]}